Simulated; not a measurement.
{"formula": "Ba2ThMg2Bi4", "space_group": "C2/m", "property": "effective masses", "method": {"name": "r²SCAN+rVV10 without spin–orbit coupling or phonons, as the bare bands' conductivity masses, averaged over each edge's carriers at 300 K", "program": "The DFT code and BoltzTraP2 26.3.1", "known_error": "We have no test on the bands of thorium, whose masses depend strongly on the functional."}, "notes": ["A carrier's mass is the harmonic mean over directions.", "The distance to the next band is the least at one k-point, among the states within 0.1 eV of the edge.", "In reality an actinide's 5f bands are much changed by spin–orbit coupling and by correlation, which are left out, so the figures for any edge that is made of them are only a rough guide.", "Coordinates of k are in the reciprocal axes of the conventional cell.", "The remaining notes are on the crystal's structure and ground state.", "The ground state's two gaps alone don't show whether spin–orbit coupling has inverted the bands.", "Without spin–orbit coupling, the gap in r²SCAN+rVV10 of a compound of Pb, Bi or Po can be far wider than the real one, as it is in PbTe and Bi₂Te₃.", "With spin–orbit coupling a gap in r²SCAN+rVV10 is usually too narrow, unless the bands are inverted, so it needn't be nearer the real one than the gap without."], "caution": "Some of these results are doubtful; see the notes after them.", "structure": {"cell": {"a": 17.03, "b": 4.68, "c": 8.415, "beta": 109.92}, "sites": [["Ba", "4i", 0.1303, 0, 0.5684], ["Th", "2a", 0, 0, 0], ["Mg", "4i", 0.3225, 0, 0.0098], ["Bi", "4i", 0.2054, 0, 0.2091], ["Bi", "4i", 0.4886, 0, 0.2577]], "relaxed_in": "r²SCAN+rVV10", "starting_structure": "a calculated one from the Alexandria database"}, "values": {"electron_mass_mₑ": 0.28, "electron_masses_by_direction_mₑ": {"along b": 0.16, "at 6° from c": 0.25, "at 6° from the normal to the bc plane": 1.9}, "electron_density_of_states_mass_mₑ": 0.38, "effective_density_of_conduction_states_at_300_K_per_cm3": 6e+18, "conduction_bottom_at": "zone-boundary point k = (1, 0, 0)", "distance_to_the_next_conduction_band_eV": 0.74, "hole_mass_mₑ": 0.33, "hole_masses_by_direction_mₑ": {"along c": 0.15, "along b": 0.49, "normal to the bc plane": 2.1}, "hole_density_of_states_mass_mₑ": 0.92, "effective_density_of_valence_states_at_300_K_per_cm3": 2.2e+19, "valence_top_at": "near k = (0, 0.17, 0)", "distance_to_the_next_valence_band_eV": 0.41}, "ground_state": {"method": "r²SCAN+rVV10", "program": "dft", "energy_above_hull_meV_per_atom": 13, "magnetic_order": "none"}, "notes_on_the_results": {"notes": ["Spin–orbit coupling, which is left out, takes much of HSE06's gap, so the real masses may be far from these, and even several times lighter.", "With spin–orbit coupling HSE06 leaves little or no gap, so the real crystal may be a semimetal without these band edges."]}, "run_times": {"this_property": ["r²SCAN+rVV10 single point with band energies, 6 runs (9 atoms, 80 k-points): from 11 s (bands at 50 k-points) to 27 s (bands at 320 k-points) on 16 vCPUs, summing to 1.8 min.", "r²SCAN+rVV10 single point with band energies (9 atoms, 80 k-points, bands at 1 k-point): 8 s on 4 vCPUs (AMD EPYC).", "BoltzTraP2, band interpolation and Boltzmann transport (9 atoms, 4 bands, 789 irreducible k-points): 28 s on 4 vCPUs (AMD EPYC).", "Together these used 31 vCPU-minutes."]}}